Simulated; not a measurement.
{"formula": "Na3Ti2VO6", "space_group": "P-1", "property": "orbital make-up of the electronic states", "method": {"name": "r²SCAN+U (U = 1.4 eV on Ti and 1 eV on V), with Löwdin's projections of the states", "program": "our DFT code", "known_error": "In our tests on eleven compounds of Cr to Ni, VASP's U, which acts on other orbitals than our DFT code's, gave the d states 1 to 9 points more of the valence edge, in one made the lowest empty state another band's, and moved the d states' centre up by up to 0.4 eV and the anion's p down by up to 0.6 in the five where those were compared, while another choice of orbitals often changes a share by 10 to 60% of itself."}, "notes": ["Our DFT code projects the states on free atoms' orbitals, made orthogonal by Löwdin's method, and our own script averages over energy, so counts and shares are approximate.", "A shell's centre is the mean energy of the middle 80% of its filled states, over all its element's atoms, and its marks are the means around their 10% and 90% points. Its count includes its share of the bonds, so a formally empty shell has one too.", "What a shell has below the lowest energy that is counted, as in the 2s bands of N, O and F, is left out, so its count can be short.", "Energies are from the valence-band top, and states are counted down to −12 eV. A shell may have gaps between its marks, so its centre is a mean and needn't be a level. Weight in a distant band can pull a mark far out, and the centre too.", "The U lowers the filled states of the shell that it acts on and raises the empty ones, so these figures depend on its size.", "The shares of the highest filled and the lowest empty state are means over any states that are degenerate with them. Those within 0.3 eV can differ, since a flatter band nearby can outweigh that state.", "The rest of the states lies in shells that aren't named, such as most elements' outer s, or in no orbital, as between the atoms. Most metals' empty p shells aren't projected on, so their neighbours' counts and shares take in part of that weight.", "The remaining notes are on the crystal's structure and ground state.", "In our tests on oxides, the gap in r²SCAN with a U missed measured ones by 0.5 eV on average, and was about as often too wide as too narrow.", "r²SCAN+U can choose the wrong magnetic order, or give one to a crystal that really has none.", "With a U, an order of the d orbitals can distort a crystal far more than it really does."], "caution": "The crystal's structure or ground state is in some doubt; see the notes after the results.", "values": {"filled_shells": {"Ti 3d": {"electrons_per_atom": 2.1, "centre_eV": -4.5, "lower_mark_eV": -6.6, "upper_mark_eV": -0.3}, "V 3d": {"electrons_per_atom": 3.5, "centre_eV": -1.59, "lower_mark_eV": -5.7, "upper_mark_eV": -0.2}, "O 2p": {"electrons_per_atom": 5.1, "centre_eV": -4.96, "lower_mark_eV": -6.4, "upper_mark_eV": -3.6}}, "shares_within_0.3_eV_of_the_valence_band_top_percent": {"V 3d": 47, "Ti 3d": 37, "O 2p": 14, "the rest": 2}, "shares_within_0.3_eV_of_the_conduction_band_bottom_percent": {"Ti 3d": 81, "O 2p": 12, "V 3d": 4, "the rest": 3}, "shares_of_the_highest_filled_state_percent": {"V 3d": 41, "Ti 3d": 39, "O 2p": 17, "the rest": 2}, "shares_of_the_lowest_empty_state_percent": {"Ti 3d": 81, "O 2p": 10, "V 3d": 6, "the rest": 3}}, "structure": {"cell": {"a": 6.116, "b": 6.424, "c": 7.066, "alpha": 72.53, "beta": 77.51, "gamma": 89.98}, "sites": [["Na", "2i", 0.0818, 0.3288, 0.1726], ["Na", "2i", 0.2527, 0.9999, 0.4991], ["Na", "2i", 0.4173, 0.6652, 0.8264], ["Ti", "2i", 0.0788, 0.8216, 0.1754], ["Ti", "2i", 0.4168, 0.1714, 0.8269], ["V", "2i", 0.242, 0.5007, 0.4986], ["O", "2i", 0.0077, 0.7458, 0.4677], ["O", "2i", 0.1506, 0.9446, 0.8585], ["O", "2i", 0.1564, 0.3878, 0.8226], ["O", "2i", 0.319, 0.615, 0.1739], ["O", "2i", 0.3306, 0.0539, 0.1401], ["O", "2i", 0.4923, 0.2668, 0.53]], "relaxed_in": "r²SCAN+U (U = 1.4 eV on Ti and 1 eV on V)", "starting_structure": "a calculated one from the Alexandria database"}, "ground_state": {"method": "r²SCAN+U", "program": "our DFT code", "energy_above_hull_meV_per_atom": 0, "magnetic_order": "antiferromagnetic", "kind_of_order_is_decided_in_this_method": false}, "notes_on_the_results": {"notes": ["The remaining notes are on the crystal's structure and ground state.", "The crystal's relaxation began in space group C2/m with 12 atoms in the primitive cell, and didn't keep that symmetry.", "The lowest calculated mixture of competing phases rests on the fitted energy of V, with which that metal's compounds are usually off by 0.1 eV for each of its atoms, and seldom by over 0.3. Alloys and other metal-rich compounds of V are left out in r²SCAN+U, and one of them might lower the mixture.", "Against the structure on which the magnetic orders were first compared, the lowest one's relaxation shifts atoms by up to 0.08 Å.", "The electrons with a U may settle in several states, and this is the lowest that a search found in this cell."]}, "run_times": {"this_property": ["Our DFT code, r²SCAN+U single point with density of states (48 atoms, 36 k-points, 441-point k-mesh for the density of states, spin-polarised): 7.7 min on 16 vCPUs (Intel Xeon)."]}}